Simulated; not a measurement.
{"formula": "Cd3ZnO4", "space_group": "Pmn2_1", "property": "surface energy and band edges", "of": {"face": "(1 0 0)", "terminations": ["CdZnO2, with O at 1.64 Å beneath it as cut", "O, with 2 Cd at 0.12 Å beneath it as cut"]}, "method": {"name": "r²SCAN on a slab, with HSE06 for the band edges that are marked so", "program": "dft", "known_error": "In our tests on ten faces, ionisation energies were on average 0.4 eV off in HSE06 and 0.8 in r²SCAN, and up to 1.1 and 1.7 too low (MgO), and seven faces' affinities 0.3 and 0.4 eV off on average, and up to 0.9 and 1.2; the surface energy is untested."}, "notes": ["The cut breaks 8.8 Cd–O (2.18 to 2.21 Å) and 2.9 Zn–O (1.98 Å) bonds per nm², for the two new faces together.", "The slab's two sides differ, so its energy and stress are their means, and any pair of numbers is in the order of the terminations.", "The slab is bare and stoichiometric. A learned potential (PET-OMat) chose its cut and starting positions, from which r²SCAN relaxed it, with its middle held. A reconstruction may have been missed.", "The remaining notes are on the crystal's structure and ground state.", "The gap of an oxide of Zn, Cd, In or tetravalent Sn in r²SCAN is often half the real one."], "structure": {"cell": {"a": 7.052, "b": 6.117, "c": 5.57}, "sites": [["Cd", "2a", 0, 0.1581, 0], ["Cd", "4b", 0.2477, 0.3307, 0.498], ["Zn", "2a", 0, 0.8292, 0.4963], ["O", "2a", 0, 0.1361, 0.6028], ["O", "2a", 0, 0.8259, 0.1433], ["O", "4b", 0.233, 0.6771, 0.6003]], "relaxed_in": "r²SCAN", "starting_structure": "a calculated one from the Alexandria database", "slab": {"atoms": 48, "thickness_A": 21.2, "surface_cell": {"a": 5.57, "b": 6.12, "gamma": 90.0}}}, "values": {"mean_surface_energy_J_per_m2": 0.98, "ionisation_energy_eV": [6.17, 5.67], "electron_affinity_eV": [5.9, 5.39], "ionisation_energy_hse06_eV": [6.87, 6.31], "electron_affinity_hse06_eV": [5.57, 5.01], "mean_tensile_surface_stress_averaged_over_directions_N_per_m": -0.4, "outer_atoms_move_out_from_slab_middle_A": [{"Cd": -0.19, "Zn": -0.34, "O": 0.02}, {"O": -0.03}]}, "ground_state": {"method": "r²SCAN", "program": "dft", "energy_above_hull_meV_per_atom": 62, "magnetic_order": "none"}, "run_times": {"this_property": ["The learned potential PET-OMat, first guess at the structure, which DFT may not use (16 atoms): 9 s on 4 vCPUs (AMD EPYC).", "The learned potential PET-OMat, screening and relaxations of candidate slabs, 4 runs (at most 128 atoms): from 64 s (1 face) to 11 min (13 faces) on 16 vCPUs (AMD EPYC), summing to 17 min.", "r²SCAN relaxation in a fixed cell, 4 runs (cell with vacuum): from 61 s (32 atoms, 16 k-points, 5 steps) to 2.7 min (48 atoms, 12 k-points, 4 steps) on 4 vCPUs (Intel Xeon), summing to 7.4 min.", "r²SCAN relaxation in a fixed cell (48 atoms, 12 k-points, cell with vacuum, 4 steps): 44 s on 16 vCPUs (Intel Xeon).", "r²SCAN single point, 8 runs: from 21 s (16 atoms, 150 k-points) to 3.5 min (48 atoms, 18 k-points, cell with vacuum) on 4 vCPUs, summing to 11 min.", "r²SCAN relaxation in a fixed cell, 5 runs (cell with vacuum): from 35 s (48 atoms, 16 k-points, 5 steps) to 88 s (80 atoms, 12 k-points, 4 steps) on 16 vCPUs (AMD EPYC), summing to 4.7 min.", "r²SCAN single point, 6 runs (cell with vacuum): from 30 s (48 atoms, 24 k-points) to 92 s (48 atoms, 30 k-points) on 16 vCPUs, summing to 5.7 min.", "r²SCAN single point, 5 runs (cell with vacuum): from 29 s (32 atoms, 9 k-points) to 50 s (48 atoms, 6 k-points) on 4 vCPUs (AMD EPYC), summing to 3.3 min.", "r²SCAN single point with band energies, 5 runs (cell with vacuum): from 60 s (48 atoms, 24 k-points, bands at 22 k-points) to 2.5 min (80 atoms, 18 k-points, bands at 18 k-points) on 16 vCPUs (AMD EPYC), summing to 8.1 min.", "r²SCAN single point with band energies, 2 runs (16 atoms, bands at 1 k-point): 18 s (64 k-points) and 21 s (72 k-points) on 4 vCPUs (AMD EPYC).", "HSE06 single point (16 atoms, 64 k-points): 25 s on 16 vCPUs (AMD EPYC).", "HSE06 single point, 5 runs (cell with vacuum): from 51 s (32 atoms, 9 k-points) to 85 s (48 atoms, 6 k-points) on 16 vCPUs (AMD EPYC), summing to 5.7 min.", "Together these used 13 vCPU-hours.", "These runs were for 5 cuts of its faces together."]}}